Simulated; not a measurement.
{"formula": "Cs2GeCl6", "space_group": "Fm-3m", "property": "point defect", "of": {"defect": "interstitial H"}, "method": {"name": "DD-RSH-CAM supercell at one k-point, with the atoms held where r²SCAN+rVV10 left them after a search in PBEsol, and corrected for its size", "program": "VASP 6.6.1, with our DFT code for the band gap and the permittivities, and pydefect 0.10.1 for the correction"}, "notes": ["Charges from +1 to −1 were calculated, in a supercell of 54 atoms whose images lie 12.4 Å apart. There, at one mean-value k-point, away from Γ, VASP relaxed ten defect structures with PBEsol, and then, with r²SCAN+rVV10, the best at each charge that the defect held. A relaxation stops, often at its first step in the second functional, once it is predicted to gain under 4 meV more in the first or 8 meV in the second, and that gain is counted. One that runs out of steps may have up to 50 meV left. The size correction (after Kumagai and Oba) uses a static permittivity of 5.0.", "Only its likeliest places were calculated, so a lower one may have been missed. Only the nearest neighbours are listed, so longer bonds may be left out.", "The remaining notes are on the crystal's structure and ground state.", "The gap of a halide in r²SCAN+rVV10 is typically 25 to 35% too narrow, by our tests."], "caution": "Some of these results are doubtful; see the notes after them.", "values": {"host_band_gap_eV": 5.5, "stable_charges": [1, 0, -1], "transition_levels": [{"charges": "+1/0", "above_valence_band_eV": 4.36, "below_conduction_band_eV": 1.13}, {"charges": "0/-1", "above_valence_band_eV": 4.6, "below_conduction_band_eV": 0.89}]}, "structure": {"cell": {"a": 10.147}, "sites": [["Cs", "8c", 0.25, 0.25, 0.25], ["Ge", "4a", 0, 0, 0], ["Cl", "24e", 0.2281, 0, 0]], "relaxed_in": "r²SCAN+rVV10", "starting_structure": "a measured one from the Crystallography Open Database"}, "ground_state": {"method": "r²SCAN+rVV10", "program": "our DFT code", "energy_above_hull_meV_per_atom": 0, "magnetic_order": "none"}, "notes_on_the_results": {"notes": ["VASP then ran DD-RSH-CAM on three of the defect's structures and on the perfect cell, with the atoms held. Those are the states that were stable in r²SCAN or might become so, and the hybrid hasn't tested any other charge. The valence-band top is the perfect cell's highest level, moved by r²SCAN's step from its k-point to the true top, and the gap of 5.5 eV is DD-RSH-CAM's by our DFT code. DD-RSH-CAM's share of exact exchange falls from 100% at short range to 35% at long range, which is the inverse of the crystal's electronic permittivity, and is half way between at 0.4 Å.", "As the Fermi level rises through the gap, the defect's charge goes from +1 to 0, then −1. (+1/0) lies 4.36 eV above the valence-band top and 1.13 eV below the conduction-band bottom. (0/−1) lies 4.60 eV above the valence-band top and 0.89 eV below the conduction-band bottom.", "Counting from the valence-band top, the study from r²SCAN+rVV10's energies, in HSE06's gap of 3.5 eV, has (+1/0) at 2.65 eV; (0/−1) at 3.11 eV. That puts (+1/0) 0.81 eV and (0/−1) 0.35 eV below HSE06's conduction-band bottom.", "At a charge of +1, it has 1 Cl at 1.32 Å. At a charge of 0, with one unpaired electron and 37% of the atoms' spin on one Ge, it has 1 Cl at 1.32 Å. At a charge of −1, it has 2 Cl at 1.55 to 1.60 Å.", "The charge 0 is stable by only 0.12 eV, which is within this method's error, so it may not be stable at all. In the study in r²SCAN, the last electron at a charge of −1 is bound hardly more deeply, if at all, than one that traps itself in the perfect crystal, which gains 0.39 eV with its self-interaction avoided. So it may belong or pass to the host, and that charge may not be stable."], "on_the_method": {"known_error": "This sort of defect wasn't checked systematically, but donors' levels deeper than 0.1 eV were 0.4 eV from measured ones on average, and anion vacancies' 0.2 eV."}}, "run_times": {"this_property": ["Our DFT code, r²SCAN DFPT permittivity and Born charges with their ground state (9 atoms, 4×4×4 k-mesh, further k-points of its own for the field's response): 16 s on 4 vCPUs (AMD EPYC).", "Our DFT code, RPA@r²SCAN dielectric matrix at one q-point with its ground state (9 atoms, 4 k-points, 1,090 empty bands, 150 eV screening cutoff): 34 s on 16 vCPUs (Intel Xeon).", "Our DFT code, DD-RSH-CAM single point (9 atoms, 4×4×4 k-mesh): 36 s on 16 vCPUs (Intel Xeon).", "Our DFT code, r²SCAN single point, 2 runs (9 atoms): 6 s (4×4×4 k-mesh) and 7 s (6×6×6 k-mesh) on 4 vCPUs (AMD EPYC).", "Our DFT code, r²SCAN single point with band energies, 2 runs (9 atoms, 4×4×4 k-mesh): 6 s (bands at 20 k-points) and 6 s (bands at 2 k-points) on 4 vCPUs (AMD EPYC).", "Our DFT code, HSE06 single point (9 atoms, 4×4×4 k-mesh): 11 s on 16 vCPUs (AMD EPYC).", "Our DFT code, r²SCAN single point with band energies (9 atoms, 4×4×4 k-mesh, bands at 4 k-points): 7 s on 4 vCPUs (Intel Xeon).", "Our DFT code, r²SCAN DFPT Γ-point phonons, permittivity and Born charges with their ground state (9 atoms, 4×4×4 k-mesh, further k-points of its own for the field's response): 11 s on 16 vCPUs (AMD EPYC).", "pydefect, finite-size charge corrections, 12 runs: 1 to 3 s each on 4 vCPUs (AMD EPYC), summing to 25 s.", "Its runs, timed or not, include those on the perfect crystal, and the semilocal search for the defect's structures."]}}